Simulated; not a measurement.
{"formula": "CdZnO2", "space_group": "R3m", "property": "orbital make-up of the electronic states", "method": {"name": "r²SCAN, with Löwdin's projections of the states", "program": "our DFT code", "known_error": "In our tests on 61 crystals, our DFT code and VASP agreed within 0.05 eV on a centre and 1 point on a share nine times in ten, but another choice of orbitals often changes a share by 10 to 60% of itself, and typically moves a centre by 0.1 eV, or by 0.3 for an early metal's d and 0.7 for a metal's p."}, "notes": ["Our DFT code projects the states on free atoms' orbitals, made orthogonal by Löwdin's method, and our own script averages over energy, so counts and shares are approximate.", "A shell's centre is the mean energy of the middle 80% of its filled states, over all its element's atoms, and its marks are the means around their 10% and 90% points. Its count includes its share of the bonds, so a formally empty shell has one too.", "What a shell has below the lowest energy that is counted, as in the 2s bands of N, O and F, is left out, so its count can be short.", "In our tests against measurement (in arXiv:1505.05245 and arXiv:2007.11150), r²SCAN put the d states of Zn and Cd 1.6 to 3.2 eV too high.", "Energies are from the valence-band top, and states are counted down to −12 eV, or −17 for Cd 4d and Zn 3d. A shell may have gaps between its marks, so its centre is a mean and needn't be a level. Weight in a distant band can pull a mark far out, and the centre too.", "The shares of the highest filled and the lowest empty state are means over any states that are degenerate with them. Those within 0.3 eV can differ, since a flatter band nearby can outweigh that state.", "The remaining notes are on the crystal's structure and ground state.", "The gap of an oxide of Zn, Cd, In or tetravalent Sn in r²SCAN is often half the real one."], "caution": "Some of these results are doubtful; see the notes after them.", "values": {"filled_shells": {"Cd 4d": {"electrons_per_atom": 9.9, "centre_eV": -6.76, "lower_mark_eV": -7.3, "upper_mark_eV": -4.8}, "Zn 3d": {"electrons_per_atom": 9.9, "centre_eV": -4.61, "lower_mark_eV": -5.4, "upper_mark_eV": -2.4}, "O 2p": {"electrons_per_atom": 5.3, "centre_eV": -2.47, "lower_mark_eV": -5.9, "upper_mark_eV": -0.6}}, "shares_within_0.3_eV_of_the_valence_band_top_percent": {"O 2p": 81, "Zn 3d": 9, "Cd 4d": 8, "the rest": 2}, "shares_within_0.3_eV_of_the_conduction_band_bottom_percent": {"O 2p": 20, "Zn 3d": 2, "Cd 4d": 1, "the rest": 77}, "shares_of_the_highest_filled_state_percent": {"O 2p": 82, "Zn 3d": 9, "Cd 4d": 8, "the rest": 1}, "shares_of_the_lowest_empty_state_percent": {"O 2p": 6, "Cd 4d": 1, "the rest": 93}}, "structure": {"cell": {"a": 3.363, "c": 17.013}, "sites": [["Cd", "3a", 0, 0, 0], ["Zn", "3a", 0, 0, 0.4973], ["O", "3a", 0, 0, 0.1288], ["O", "3a", 0, 0, 0.611]], "relaxed_in": "r²SCAN", "starting_structure": "a calculated one from the Alexandria database"}, "ground_state": {"method": "r²SCAN", "program": "our DFT code", "energy_above_hull_meV_per_atom": 100, "magnetic_order": "none"}, "notes_on_the_results": {"notes": ["The rest of the states lies in shells that aren't named, such as most elements' outer s, or in no orbital, as between the atoms. At the conduction-band bottom it is so large that the named shells are a poor description. Most metals' empty p shells aren't projected on, so their neighbours' counts and shares take in part of that weight.", "The remaining notes are on the crystal's structure and ground state.", "Another structure of this formula, one from Alexandria in space group Pna2_1, lies 59 meV per atom below the crystal."]}, "run_times": {"this_property": ["Our DFT code, r²SCAN single point with density of states (4 atoms, 10×10×10 k-mesh, 19×19×19 k-mesh for the density of states): 34 s on 4 vCPUs (AMD EPYC)."]}}